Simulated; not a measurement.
{"formula": "CuSO4·5H2O", "space_group": "P-1", "property": "phonon spectrum", "method": {"name": "harmonic phonons by finite displacements in r²SCAN+rVV10", "program": "Our DFT code for the forces and phonopy 4.13 for the interpolation, with our own scripts for the force constants and sums", "known_error": "In our tests of r²SCAN, 11 of 136 crystals with a measured structure had an imaginary mode, and in 7 crystals whose lowest mode was at 20i to 73i cm⁻¹, VASP's lay within 9 cm⁻¹ of it."}, "notes": ["The force constants are from frozen waves at 8 distinct wavevectors, on a superlattice that is at least 11 Å across.", "The LO–TO splitting is from Born charges and ε∞ found by perturbation theory in our DFT code with PBEsol+U, on the crystal as relaxed in PBEsol+U, with a U of 7 eV on Cu, so the longitudinal modes and the highest frequency are less sure than the rest.", "The optical frequencies at Γ are without the shift of the longitudinal modes.", "The zone's boundary is listed only where a wave doubles the cell.", "The dispersion's lines are in the reciprocal axes of the conventional cell, and run from Γ up to the wave that doubles the primitive cell. A point with * is interpolated, which is least sure for the lowest branches, and can make a real mode imaginary. At ζ = 0 the longitudinal modes have their shift for that direction. Only the lowest and the highest modes are listed, and … stands for the rest.", "A negative frequency is an imaginary one.", "Wavevectors q are in the reciprocal axes of the conventional cell.", "The remaining notes are on the crystal's structure and ground state.", "Without a U, the gap in r²SCAN+rVV10 of a compound with moments on an open d shell can be several times too narrow.", "r²SCAN+rVV10 can choose the wrong magnetic order, or give one to a crystal that really has none."], "caution": "Some of these results are doubtful; see the notes after them.", "structure": {"cell": {"a": 5.948, "b": 6.005, "c": 10.464, "alpha": 77.25, "beta": 82.44, "gamma": 72.66}, "sites": [["Cu", "1a", 0, 0, 0], ["Cu", "1g", 0, 0.5, 0.5], ["H", "2i", 0.0791, 0.1905, 0.7055], ["H", "2i", 0.1222, 0.3093, 0.0946], ["H", "2i", 0.1601, 0.6358, 0.8835], ["H", "2i", 0.2237, 0.788, 0.5136], ["H", "2i", 0.2401, 0.6039, 0.6489], ["H", "2i", 0.2988, 0.9026, 0.3063], ["H", "2i", 0.3293, 0.1703, 0.6247], ["H", "2i", 0.333, 0.0975, 0.3737], ["H", "2i", 0.3391, 0.1824, 0.8736], ["H", "2i", 0.4267, 0.8942, 0.8896], ["S", "2i", 0.3812, 0.5109, 0.216], ["O", "2i", 0.0165, 0.7329, 0.9242], ["O", "2i", 0.1572, 0.2052, 0.6173], ["O", "2i", 0.1356, 0.6928, 0.5789], ["O", "2i", 0.2106, 0.7491, 0.1873], ["O", "2i", 0.291, 0.0345, 0.8967], ["O", "2i", 0.3388, 0.3949, 0.3531], ["O", "2i", 0.3662, 0.3616, 0.1237], ["O", "2i", 0.37, 0.9248, 0.3797], ["O", "2i", 0.3747, 0.4585, 0.8008]], "relaxed_in": "r²SCAN+rVV10", "starting_structure": "a measured one from the Crystallography Open Database"}, "values": {"has_imaginary_modes": true, "most_imaginary_frequency_cm-1": -76, "most_imaginary_at": "q = (1/2, 1/2, 1/2)", "highest_frequency_cm-1": 3609, "optical_frequencies_at_gamma_cm-1": [-30, 63, 70, 82, 83, 89, 101, 104, 110, 112, 118, 123, 135, 136, 148, 151, 160, 160, 162, 171, 178, 181, 186, 201, 212, 212, 221, 236, 238, 244, 261, 264, 271, 287, 294, 297, 297, 349, 384, 431, 438, 448, 451, 462, 464, 471, 475, 490, 494, 520, 535, 537, 545, 553, 576, 583, 586, 596, 604, 610, 617, 625, 633, 634, 650, 654, 673, 694, 709, 726, 739, 755, 761, 766, 774, 811, 812, 842, 852, 889, 905, 949, 964, 971, 973, 987, 989, 1047, 1052, 1104, 1105, 1121, 1161, 1600, 1608, 1623, 1630, 1637, 1645, 1654, 1661, 1683, 1684, 3178, 3182, 3237, 3242, 3264, 3266, 3300, 3301, 3316, 3323, 3356, 3377, 3431, 3431, 3485, 3486, 3546, 3546, 3586, 3600], "highest_longitudinal_frequency_at_gamma_cm-1": 3609, "frequencies_at_zone_boundary_cm-1": {"q = (1/2, 1/2, 1/2)": [-76, 57, 67, 68, 81, 87, 94, 96, 98, 99, 106, 109, 115, 119, 126, 134, 139, 142, 143, 147, 149, 156, 159, 172, 178, 181, 196, 212, 218, 230, 234, 245, 255, 257, 257, 276, 291, 292, 312, 315, 354, 368, 427, 435, 441, 445, 445, 461, 473, 479, 480, 491, 507, 509, 542, 543, 558, 562, 568, 592, 602, 604, 608, 618, 632, 635, 637, 653, 663, 673, 689, 705, 737, 740, 764, 770, 784, 806, 812, 842, 861, 864, 880, 890, 936, 955, 972, 975, 978, 1008, 1071, 1080, 1115, 1120, 1127, 1136, 1593, 1602, 1614, 1619, 1639, 1640, 1654, 1666, 1686, 1705, 3191, 3200, 3247, 3253, 3265, 3272, 3290, 3294, 3308, 3330, 3374, 3389, 3432, 3448, 3484, 3510, 3555, 3566, 3586, 3592], "q = (1/2, 1/2, 0)": [-76, 66, 68, 71, 75, 82, 89, 94, 96, 104, 107, 112, 113, 125, 127, 132, 136, 137, 142, 147, 151, 156, 165, 171, 176, 187, 194, 214, 218, 229, 235, 242, 255, 259, 261, 270, 289, 296, 312, 314, 354, 368, 428, 434, 441, 444, 450, 454, 473, 480, 482, 492, 506, 516, 533, 540, 549, 583, 586, 589, 598, 599, 605, 613, 620, 635, 641, 652, 664, 678, 694, 695, 726, 747, 765, 768, 796, 808, 808, 835, 862, 867, 880, 890, 936, 955, 972, 975, 979, 1007, 1068, 1084, 1115, 1116, 1130, 1135, 1591, 1605, 1612, 1620, 1639, 1640, 1654, 1667, 1685, 1705, 3191, 3200, 3248, 3252, 3266, 3272, 3290, 3294, 3308, 3330, 3376, 3386, 3433, 3451, 3490, 3502, 3556, 3562, 3586, 3594], "q = (0, 1/2, 0)": [-75, 48, 61, 67, 72, 81, 88, 90, 93, 106, 110, 116, 121, 122, 124, 131, 140, 142, 150, 158, 159, 163, 168, 169, 180, 188, 200, 221, 226, 228, 232, 236, 242, 251, 265, 275, 285, 287, 301, 305, 359, 378, 432, 434, 444, 450, 459, 464, 469, 473, 482, 492, 517, 522, 536, 544, 563, 580, 581, 592, 596, 608, 610, 616, 618, 631, 636, 652, 652, 674, 680, 715, 730, 733, 759, 777, 791, 801, 820, 840, 842, 870, 888, 889, 928, 958, 973, 974, 982, 997, 1055, 1055, 1115, 1126, 1135, 1158, 1603, 1607, 1625, 1626, 1638, 1642, 1654, 1662, 1679, 1694, 3180, 3181, 3236, 3244, 3253, 3283, 3297, 3310, 3316, 3350, 3366, 3381, 3433, 3453, 3488, 3501, 3547, 3555, 3591, 3596], "q = (0, 1/2, 1/2)": [-75, 46, 62, 69, 74, 79, 84, 92, 97, 106, 109, 118, 119, 121, 127, 130, 134, 146, 146, 163, 163, 164, 166, 172, 174, 190, 196, 221, 226, 228, 232, 237, 240, 251, 266, 274, 285, 290, 302, 303, 360, 378, 431, 438, 441, 453, 454, 463, 472, 473, 480, 495, 514, 525, 532, 550, 553, 576, 583, 589, 593, 608, 615, 618, 625, 631, 635, 651, 662, 675, 676, 704, 732, 744, 755, 776, 793, 802, 822, 830, 847, 868, 889, 889, 927, 958, 973, 973, 983, 996, 1055, 1055, 1125, 1126, 1135, 1151, 1601, 1608, 1625, 1626, 1639, 1642, 1654, 1661, 1679, 1695, 3179, 3181, 3237, 3244, 3253, 3285, 3294, 3310, 3316, 3350, 3373, 3375, 3432, 3455, 3483, 3504, 3548, 3553, 3593, 3596], "q = (1/2, 0, 0)": [-46, 54, 56, 68, 74, 78, 84, 86, 88, 103, 104, 111, 118, 123, 131, 138, 138, 140, 149, 149, 151, 165, 166, 167, 173, 185, 197, 201, 225, 231, 233, 235, 249, 253, 259, 273, 284, 302, 307, 308, 345, 372, 429, 439, 448, 450, 451, 461, 471, 479, 486, 494, 505, 524, 529, 548, 565, 570, 572, 589, 601, 602, 613, 615, 616, 628, 637, 660, 668, 677, 684, 712, 731, 734, 767, 769, 779, 796, 818, 829, 844, 855, 888, 896, 954, 954, 973, 974, 985, 994, 1064, 1086, 1110, 1117, 1128, 1134, 1596, 1604, 1621, 1626, 1641, 1642, 1655, 1668, 1686, 1689, 3184, 3226, 3247, 3255, 3266, 3278, 3291, 3293, 3330, 3336, 3371, 3380, 3430, 3433, 3489, 3509, 3552, 3555, 3588, 3590], "q = (1/2, 0, 1/2)": [-44, 46, 65, 69, 71, 78, 86, 88, 98, 99, 101, 108, 118, 121, 126, 136, 140, 144, 147, 152, 160, 162, 163, 168, 170, 184, 195, 204, 222, 229, 232, 242, 249, 254, 257, 273, 285, 299, 306, 310, 347, 372, 428, 440, 444, 445, 456, 465, 475, 478, 491, 492, 496, 525, 535, 542, 560, 562, 585, 591, 599, 601, 608, 617, 622, 628, 642, 652, 665, 682, 688, 708, 738, 743, 746, 766, 781, 803, 823, 830, 836, 855, 889, 896, 953, 954, 973, 974, 984, 994, 1067, 1083, 1112, 1113, 1131, 1133, 1599, 1602, 1622, 1626, 1640, 1642, 1655, 1668, 1686, 1688, 3184, 3227, 3248, 3258, 3264, 3275, 3291, 3292, 3330, 3335, 3364, 3386, 3430, 3433, 3485, 3513, 3551, 3556, 3588, 3590], "q = (0, 0, 1/2)": [-24, 35, 38, 44, 51, 62, 64, 78, 90, 95, 107, 114, 122, 124, 127, 134, 136, 145, 153, 156, 158, 169, 174, 178, 183, 198, 202, 211, 213, 228, 233, 237, 247, 261, 267, 270, 288, 293, 297, 298, 349, 384, 431, 442, 446, 456, 457, 467, 472, 479, 493, 494, 525, 535, 540, 541, 574, 586, 588, 592, 592, 602, 612, 617, 630, 633, 641, 662, 666, 672, 699, 709, 733, 734, 746, 764, 769, 781, 806, 817, 840, 852, 890, 904, 949, 965, 970, 975, 987, 996, 1049, 1051, 1106, 1106, 1159, 1162, 1602, 1608, 1624, 1629, 1638, 1645, 1653, 1661, 1683, 1684, 3178, 3182, 3237, 3242, 3264, 3281, 3300, 3301, 3320, 3323, 3371, 3377, 3431, 3433, 3484, 3495, 3546, 3546, 3600, 3601]}, "dispersion_cm-1": {"(ζ, 0, 0)": {"ζ = 0": [-30, 0, 0, 0, 63, 70, 82, 83, 89, 101, 104, 111, 112, 118, 123, 135, 136, "…", 3507, 3546, 3550, 3595, 3600], "ζ = 1/4*": [-40, 36, 42, 58, 63, 74, 80, 87, 90, 99, 100, 112, 113, 120, 127, "…", 3508, 3549, 3552, 3591, 3596], "ζ = 1/2": [-46, 54, 56, 68, 74, 79, 84, 86, 88, 103, 104, 111, 118, 123, 131, "…", 3509, 3552, 3555, 3588, 3590]}, "(0, ζ, 0)": {"ζ = 0": [-27, 0, 0, 0, 63, 70, 82, 83, 89, 101, 104, 112, 112, 118, 132, 136, 137, "…", 3490, 3546, 3558, 3587, 3600], "ζ = 1/4*": [-65, 30, 40, 62, 68, 75, 80, 95, 96, 104, 107, 110, 118, 120, 130, "…", 3496, 3547, 3556, 3589, 3599], "ζ = 1/2": [-75, 48, 61, 67, 72, 81, 88, 90, 93, 106, 110, 116, 121, 122, 125, "…", 3501, 3547, 3555, 3591, 3596]}, "(0, 0, ζ)": {"ζ = 0": [-23, 0, 0, 0, 63, 70, 82, 83, 89, 101, 104, 112, 114, 118, 126, 136, 143, "…", 3485, 3494, 3546, 3546, 3600, 3603], "ζ = 1/4*": [-24, 19, 23, 33, 55, 66, 76, 82, 92, 94, 106, 115, 116, 122, 127, "…", 3485, 3494, 3546, 3546, 3600, 3602], "ζ = 1/2": [-24, 35, 38, 44, 51, 62, 64, 78, 90, 95, 107, 114, 122, 124, 127, "…", 3495, 3545, 3546, 3600, 3601]}}, "density_of_states": {"bin_width_cm-1": 200, "percent_of_modes": [21, 12, 15, 13, 10, 5, 0, 1, 7, 0, 0, 0, 0, 0, 0, 1, 8, 6, 0], "percent_imaginary": 0.8}, "mean_frequency_cm-1": null, "zero_point_energy_meV_per_atom": null, "vibrational_entropy_J_per_K_mol_atoms": null, "isochoric_heat_capacity_J_per_K_mol_atoms": null}, "ground_state": {"method": "r²SCAN+rVV10", "program": "our DFT code", "energy_above_hull_meV_per_atom": 0, "magnetic_order": "ferromagnetic", "kind_of_order_is_decided_in_this_method": false}, "notes_on_the_results": {"notes": ["There are imaginary modes at 8 of the 8 wavevectors that were calculated. The lowest calculated mode is 76i cm⁻¹ at q = (1/2, 1/2, 1/2). It has 98% of its kinetic energy on O. O moves furthest. So the crystal would distort at 0 K, unless zero-point motion prevents it. Heat can make such a structure stable, which harmonic phonons can't show.", "The sums over the modes don't count as values, since they need every mode to be real. With every imaginary mode, which is 0.8% of all, taken as a real one of the same size, the sums over the zone give a mean frequency of 1034 cm⁻¹, a zero-point energy of 192.3 meV per atom, and at 298 K an entropy of 13.1 and a heat capacity of 12.3 J/(K·mol of atoms). The lowest gap in the spectrum runs from 316 to 345 cm⁻¹.", "The forces are those of its calculated ferromagnetic order at 0 K.", "The remaining notes are on the crystal's structure and ground state.", "Its volume ends 5% smaller than in the measured structure from which it began. The calculation leaves out thermal and zero-point expansion.", "Learned potentials relaxed some other structures of this formula and put them higher, and DFT didn't calculate them, so one may still be lower.", "The magnetic order is undecided, since the lowest states are too close to rank with confidence."]}, "run_times": {"this_property": ["Our DFT code, r²SCAN+rVV10 single point, 583 runs (spin-polarised): from 21 s (42 atoms, 96 k-points) to 3.9 min (84 atoms, 48 k-points) on 16 vCPUs, summing to 13 h.", "Our DFT code, PBEsol+U single point, 2 runs (42 atoms, 32 k-points, spin-polarised): 11 to 17 s each on 16 vCPUs (Intel Xeon).", "Our DFT code, PBEsol+U search for the lowest filling of the orbitals (42 atoms, 8 k-points, spin-polarised, light settings): 85 s on 4 vCPUs (Intel Xeon).", "Our DFT code, PBEsol+U relaxation, 2 runs (42 atoms, spin-polarised): 42 s (32 k-points, 9 steps) and 76 s (126 k-points, 2 steps) on 16 vCPUs (Intel Xeon).", "Our DFT code, PBEsol+U single point with band energies, 2 runs (42 atoms, 126 k-points, spin-polarised): 31 s (bands at 81 k-points) and 58 s (bands at 107 k-points) on 16 vCPUs.", "Our DFT code, PBEsol+U DFPT permittivity and Born charges with their ground state (42 atoms, 50 k-points, further k-points of its own for the field's response, spin-polarised): 2.3 min on 16 vCPUs (Intel Xeon).", "phonopy, phonon spectrum and thermal properties from given force constants (42 atoms): 32 s on 4 vCPUs (AMD EPYC).", "phonopy, phonon density of states from given force constants (42 atoms): 10 s on 4 vCPUs (AMD EPYC).", "phonopy, phonon dispersion from given force constants (42 atoms): 3 s on 4 vCPUs (AMD EPYC).", "Together these used 207 vCPU-hours."]}}